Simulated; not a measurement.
{"formula": "MnPd4", "space_group": "I4/m", "property": "surface energy and work function", "of": {"face": "(1 2 1)", "termination": "MnPd4, with MnPd4 at 2.25 Å beneath it as cut"}, "method": {"name": "r²SCAN on a slab", "program": "dft", "known_error": "In our r²SCAN tests on four faces of Fe and Ni, work functions were 0.25 to 1.0 eV too low, and Fe's mean surface energy matched measurement; other magnets' are untested."}, "notes": ["The slab was started in the crystal's magnetic order, and no other was tried at the face.", "The surface stress is rough: in our test on one face of a metal, it went from 0.8 to 1.9 N/m with the mesh and the thickness.", "The moments are sizes, for each element's outermost atoms, however deep those lie. Each is within a sphere whose radius is about 0.4 of its atom's shortest bond, so a change in that bond at the face changes the value by that alone.", "The cut breaks 27.2 Pd–Pd (2.75 to 2.78 Å) and 18.2 Mn–Pd (2.75 to 2.76 Å) bonds per nm², for the two new faces together.", "The slab is bare and stoichiometric. A learned potential (PET-OMat) chose its cut and starting positions, from which r²SCAN relaxed it. A reconstruction may have been missed, and no other thickness was tried.", "The remaining notes are on the crystal's structure and ground state.", "A non-collinear magnetic order, of which none was calculated, may be lower.", "r²SCAN can give a metal moments that are too large, or that the real one lacks, and can choose the wrong order."], "values": {"surface_energy_J_per_m2": 1.5, "work_function_eV": 4.92, "tensile_surface_stress_averaged_over_directions_N_per_m": 2.0, "outer_atoms_move_out_from_slab_middle_A": {"Pd": -0.01, "Mn": -0.07}, "moment_within_spheres_of_topmost_atoms_μB": {"Mn": 4.3}, "their_moment_within_spheres_in_the_crystal_μB": {"Mn": 4.21}}, "structure": {"cell": {"a": 6.155, "c": 3.932}, "sites": [["Mn", "2a", 0, 0, 0], ["Pd", "8h", 0.2009, 0.3987, 0]], "relaxed_in": "r²SCAN", "starting_structure": "a calculated one, made by putting other elements into a structure from the Materials Project or the Crystallography Open Database and relaxing it with the learned potential PET-OMat", "slab": {"atoms": 50, "thickness_A": 11.3, "surface_cell": {"a": 7.3, "b": 9.55, "gamma": 71.2}}}, "ground_state": {"method": "r²SCAN", "program": "dft", "energy_above_hull_meV_per_atom": 9, "magnetic_order": "antiferromagnetic"}, "run_times": {"this_property": ["The learned potential PET-OMat, first guess at the structure, which DFT may not use (10 atoms): 7 s on 4 vCPUs (Intel Xeon).", "The learned potential PET-OMat, screening and relaxations of candidate slabs, 3 runs (at most 96 atoms): from 42 s (1 face) to 85 s (15 faces) on 16 vCPUs, summing to 2.9 min.", "r²SCAN relaxation in a fixed cell (50 atoms, 20 k-points, spin-polarised, cell with vacuum, 4 steps): 3.5 min on 16 vCPUs (Intel Xeon).", "r²SCAN relaxation in a fixed cell (40 atoms, 30 k-points, spin-polarised, cell with vacuum, 4 steps): 8 s on one H100 GPU.", "r²SCAN single point, 3 runs (spin-polarised): from 35 s (10 atoms, 1,392 k-points) to 5.0 min (40 atoms, 72 k-points, cell with vacuum) on 16 vCPUs, summing to 9.4 min.", "r²SCAN single point (10 atoms, 1,440 k-points, spin-polarised): 5 s on one H100 GPU.", "r²SCAN relaxation in a fixed cell, 4 runs (spin-polarised, cell with vacuum, 4 steps): from 71 s to 2.4 min (both of those: 30 atoms, 50 k-points) on 16 vCPUs (AMD EPYC), summing to 7.2 min.", "r²SCAN single point, 5 runs (spin-polarised): from 30 s (10 atoms, 1,470 k-points) to 3.6 min (40 atoms, 72 k-points, cell with vacuum) on 16 vCPUs (AMD EPYC), summing to 12 min.", "Together these used 9.4 vCPU-hours and 13 s of an H100.", "These runs were for 6 cuts of its faces together."]}}